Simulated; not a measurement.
{"material": "amorphous SiO₂/largely crystalline HfO₂ with an oxide layer of 75% Ac and 25% Y", "family": "dipole layers between amorphous silica and largely crystalline hafnia", "design": {"dopant": "Y", "codopant": "Ac", "share": 75}, "added_cations_1e14_per_cm2": {"Ac": 5.44, "Y": 1.81}, "method": "Learned potentials made this structure. NEP89 quenched the two films, and PET-MAD relaxed them, and then, with every mass set to 25 u, melted the middle of the stack at 5000 K, held it at 3200 K for 4.5 ps, cooled it to 1400 K in 9 ps and then to 100 K, and relaxed it. r²SCAN at 500 eV (PAW, Γ point, dipole correction) then relaxed it for up to 12 steps, towards 0.12 eV/Å. Atoms tagged 0 stayed where the potentials put them, and those tagged 2 moved as one body. The undoped stacks' and crystalline oxides' values were calculated beforehand in the DFT code, with the same PAW files. A threshold shift is the vacuum step of a blank, which is the same stack with a layer of HfO₂, less this stack's.", "check_against_measurements": "This method missed its check: for six elements, differences between mean shifts were 0.32 V off, where 0.25 was allowed and predicting no change gives 0.44. That supports a large change's direction, and not its size. The other quantities are unchecked. No measured shift was compared for Ac. Measured with Y alone, in other stacks: −0.14 V for 0.1 nm of its oxide, and −0.22 V for 0.7 nm (Zheng et al., IEEE Transactions on Electron Devices, 2022).", "limits": "There is no silicon channel, gate metal or fixed charge, and the layer was put at the interface by hand. The potentials have no explicit long-range electrostatics. PET-MAD's energies favour large dipoles more than r²SCAN's do, so it probably exaggerates differences between layers. The slab's free faces can set its gap. The melt's height is fixed by an assumed volume for each oxide, which the added thickness mostly repeats.", "note": "This is one small glass. Its step scatters from glass to glass by 0.6 to 1.2 V, depending on the layer, so only the mean of many is a prediction. A state's shares are as the DFT code divides it among the atoms, and another division would give other shares.", "zero_of_the_shifts": "The blank only adds HfO₂ to HfO₂, which should shift nothing, yet its vacuum step lies 0.26 ± 0.05 V from that of the stack with no layer, for an unknown cause. So the zero of these shifts is unsure by about that much, and those from the blank were mostly more negative than the measured ones.", "threshold_shift_of_all_cells_V": {"mean": -0.555, "standard_error": 0.07, "cells": 128, "mean_from_the_stack_with_no_layer": -0.291}, "r2SCAN": {"vacuum_step_hafnia_less_silica_eV": 0.013, "slab_gap_eV": 3.785, "highest_filled_state_shares": {"Si": 0.0, "O": 0.88, "Hf": 0.01, "Y": 0.01, "Ac": 0.1}, "lowest_empty_state_shares": {"Si": 0.27, "O": 0.69, "Hf": 0.0, "Y": 0.0, "Ac": 0.03}, "threshold_shift_V": -1.261, "largest_force_left_eV_per_angstrom": 0.098, "dopants": {"Ac": {"effective_coordination_number": 4.96, "oxygen_bond_angstrom": 2.474, "share_of_its_oxygens_on_Si": 0.2, "share_of_its_oxygens_on_Hf": 0.65}, "Y": {"effective_coordination_number": 6.1, "oxygen_bond_angstrom": 2.285, "share_of_its_oxygens_on_Si": 0.15, "share_of_its_oxygens_on_Hf": 0.77}}, "Si_O_Si_bridges": 46, "oxygens_on_one_Si": 4, "O_O_bonds": 0}, "structure_from_the_learned_potentials": {"cell_angstrom": [10.5, 10.5, 30.0], "elements": "Si O O O O O O Si O Si O O Si O Si Si O O O O O O O Si O Si Si Si O Si O O Si O Si O O O Si Si O O O O O O Si Si O O O O O O Si Si O O O O O Si Si O O O O Si O Si O Si Hf O O Hf O O Hf Hf Hf O O Hf O O Hf O O O O O O Hf Hf O O Hf O O O O O O O O Hf O O Hf O O Hf Hf O O Hf O O O O O O Hf O Hf O O O Hf O O O Hf Hf Hf Hf O O O O O Hf Hf O Y Ac Ac O Ac O O O O O O Y O O Ac Ac Ac O O", "tags": "11101010101011101001100101010110001111101001011000011100110100110100000121111222111222112121221211121112111222122122121122212111121221212121222211111111111111111111", "positions_angstrom": [[7.274, 3.78, 11.957], [2.619, 10.167, 11.473], [1.373, 2.73, 14.908], [4.388, 4.452, 6.237], [2.622, 7.487, 11.773], [7.135, 4.186, 6.17], [2.309, 2.248, 11.984], [8.097, 5.47, 6.546], [7.237, 2.189, 12.253], [2.338, 1.19, 5.982], [6.398, 1.2, 9.993], [5.652, 2.505, 7.615], [5.62, 7.254, 9.783], [7.062, 6.516, 10.01], [9.895, 5.133, 12.716], [0.326, 8.301, 8.607], [8.258, 8.268, 11.972], [5.387, 7.601, 8.215], [7.51, 8.94, 7.148], [6.709, 10.227, 12.372], [5.829, 4.322, 12.411], [2.685, 3.723, 7.95], [7.8, 0.941, 7.739], [1.488, 3.469, 11.223], [9.202, 10.196, 5.593], [6.269, 1.054, 11.602], [0.176, 9.542, 5.924], [3.318, 6.03, 11.531], [9.549, 5.746, 5.845], [3.251, 1.154, 11.202], [9.913, 6.282, 11.559], [5.148, 8.707, 5.953], [6.307, 1.23, 8.386], [0.181, 9.492, 7.539], [1.836, 8.764, 11.141], [9.085, 7.526, 16.818], [9.588, 8.135, 9.647], [4.457, 6.301, 10.422], [7.357, 5.126, 9.256], [5.132, 10.328, 6.21], [8.353, 4.539, 12.905], [1.743, 5.409, 6.01], [5.978, 4.854, 8.451], [2.376, 4.816, 11.005], [0.517, 6.892, 7.817], [3.388, 1.626, 9.666], [4.86, 4.474, 13.715], [0.481, 6.482, 6.242], [0.49, 7.967, 5.457], [2.345, 2.781, 5.524], [3.814, 0.568, 5.664], [5.799, 8.569, 10.708], [1.652, 8.596, 9.54], [0.22, 3.849, 12.13], [2.765, 4.144, 6.379], [6.256, 7.944, 6.884], [7.644, 4.013, 10.395], [6.058, 7.674, 13.221], [8.501, 5.274, 8.121], [4.676, 1.233, 11.952], [6.557, 0.323, 5.547], [7.849, 10.387, 6.478], [6.67, 8.622, 12.111], [0.36, 8.762, 11.826], [1.267, 0.123, 5.352], [1.118, 2.815, 9.77], [5.297, 0.058, 7.835], [2.272, 2.344, 8.695], [1.971, 1.234, 7.565], [5.749, 4.013, 7.061], [7.004, 6.656, 6.266], [9.613, 7.852, 11.25], [10.017, 2.281, 24.213], [4.489, 9.648, 15.106], [4.91, 4.386, 20.029], [0.649, 5.833, 20.415], [1.785, 9.291, 18.89], [3.619, 4.03, 24.639], [2.177, 7.528, 23.118], [4.768, 5.778, 24.205], [3.128, 3.888, 19.243], [3.568, 3.931, 17.32], [4.895, 7.243, 20.291], [10.015, 5.78, 24.221], [6.017, 5.779, 22.62], [6.059, 0.528, 24.587], [0.466, 2.255, 20.528], [1.921, 4.032, 20.97], [8.867, 7.531, 24.648], [6.231, 7.872, 16.081], [8.871, 0.537, 24.647], [1.886, 0.519, 20.933], [8.868, 4.029, 24.643], [4.766, 9.276, 24.211], [0.407, 9.374, 20.478], [0.767, 9.274, 22.636], [10.079, 5.975, 18.675], [9.008, 4.14, 18.269], [9.962, 3.974, 20.192], [0.81, 4.032, 24.586], [7.333, 7.545, 20.967], [3.892, 8.14, 17.49], [9.938, 7.557, 20.561], [3.295, 9.277, 22.823], [9.788, 0.634, 20.58], [6.726, 0.598, 16.929], [3.248, 7.737, 19.311], [8.546, 2.281, 22.824], [0.811, 0.53, 24.586], [7.432, 7.53, 23.114], [7.237, 4.042, 21.089], [3.619, 7.528, 24.638], [10.018, 9.28, 24.223], [6.331, 5.763, 20.476], [8.545, 9.282, 22.836], [3.291, 5.779, 22.822], [8.684, 7.524, 18.826], [0.774, 2.279, 22.63], [10.418, 4.158, 16.839], [7.088, 2.646, 18.878], [0.765, 5.783, 22.634], [3.298, 2.277, 22.829], [6.06, 4.035, 24.586], [6.013, 2.506, 20.515], [3.62, 0.526, 24.642], [5.995, 9.087, 20.517], [1.754, 2.28, 18.935], [4.268, 2.035, 19.629], [2.307, 5.856, 19.045], [7.433, 0.531, 23.119], [1.935, 7.593, 20.965], [8.544, 5.782, 22.833], [6.059, 7.525, 24.582], [5.434, 9.492, 16.901], [7.43, 4.032, 23.114], [2.977, 0.587, 19.02], [4.766, 2.278, 24.218], [10.263, 5.634, 14.176], [6.02, 2.285, 22.635], [7.484, 5.747, 18.822], [0.809, 7.531, 24.595], [6.02, 9.274, 22.629], [2.181, 4.028, 23.113], [2.182, 0.527, 23.115], [6.823, 0.536, 20.772], [4.433, 7.495, 14.781], [0.842, 8.514, 16.635], [1.844, 4.867, 15.754], [4.343, 3.105, 14.373], [2.931, 0.974, 14.777], [3.779, 0.644, 17.18], [3.734, 5.546, 13.062], [5.468, 5.335, 14.939], [9.68, 9.335, 18.723], [6.921, 8.982, 18.734], [7.796, 4.061, 16.505], [8.172, 0.54, 18.814], [2.291, 7.178, 15.319], [9.52, 2.086, 18.078], [5.731, 2.878, 16.808], [7.816, 6.253, 15.272], [9.869, 2.073, 15.73], [0.842, 0.077, 15.641], [4.249, 9.676, 19.778]]}, "structure_after_r2SCAN": {"cell_angstrom": [10.5, 10.5, 30.0], "elements": "Si O O O O O O Si O Si O O Si O Si Si O O O O O O O Si O Si Si Si O Si O O Si O Si O O O Si Si O O O O O O Si Si O O O O O O Si Si O O O O O Si Si O O O O Si O Si O Si Hf O O Hf O O Hf Hf Hf O O Hf O O Hf O O O O O O Hf Hf O O Hf O O O O O O O O Hf O O Hf O O Hf Hf O O Hf O O O O O O Hf O Hf O O O Hf O O O Hf Hf Hf Hf O O O O O Hf Hf O Y Ac Ac O Ac O O O O O O Y O O Ac Ac Ac O O", "tags": "11101010101011101001100101010110001111101001011000011100110100110100000121111222111222112121221211121112111222122122121122212111121221212121222211111111111111111111", "positions_angstrom": [[7.314, 4.038, 11.993], [2.546, 10.241, 11.417], [1.653, 3.592, 14.769], [4.388, 4.452, 6.237], [2.523, 7.552, 11.724], [7.135, 4.186, 6.17], [2.394, 2.349, 11.958], [8.097, 5.47, 6.546], [7.001, 2.489, 12.294], [2.338, 1.19, 5.982], [6.402, 1.371, 9.968], [5.652, 2.505, 7.615], [5.659, 7.372, 9.795], [7.08, 6.596, 9.961], [9.984, 5.282, 12.633], [0.326, 8.301, 8.607], [8.24, 8.248, 11.988], [5.387, 7.601, 8.215], [7.51, 8.94, 7.148], [6.997, 10.46, 12.177], [6.049, 4.941, 12.388], [2.685, 3.723, 7.95], [7.8, 0.941, 7.739], [1.571, 3.57, 11.195], [9.202, 10.196, 5.593], [6.277, 1.245, 11.58], [0.176, 9.542, 5.924], [3.327, 6.166, 11.52], [9.549, 5.746, 5.845], [3.253, 1.179, 11.181], [9.893, 6.322, 11.374], [5.148, 8.707, 5.953], [6.307, 1.23, 8.386], [0.181, 9.492, 7.539], [1.774, 8.837, 11.124], [9.258, 8.447, 16.682], [9.54, 8.21, 9.588], [4.477, 6.482, 10.439], [7.353, 5.18, 9.258], [5.132, 10.328, 6.21], [8.522, 4.57, 12.926], [1.743, 5.409, 6.01], [5.978, 4.854, 8.451], [2.487, 4.888, 10.946], [0.517, 6.892, 7.817], [3.408, 1.639, 9.64], [5.093, 5.072, 13.718], [0.481, 6.482, 6.242], [0.49, 7.967, 5.457], [2.345, 2.781, 5.524], [3.814, 0.568, 5.664], [5.907, 8.746, 10.606], [1.63, 8.633, 9.517], [0.313, 3.984, 12.078], [2.765, 4.144, 6.379], [6.256, 7.944, 6.884], [7.702, 4.125, 10.417], [5.972, 8.149, 13.206], [8.501, 5.274, 8.121], [4.68, 1.189, 11.924], [6.557, 0.323, 5.547], [7.849, 10.387, 6.478], [6.72, 8.868, 12.036], [0.285, 8.844, 11.771], [1.267, 0.123, 5.352], [1.15, 2.85, 9.775], [5.297, 0.058, 7.835], [2.272, 2.344, 8.695], [1.971, 1.234, 7.565], [5.749, 4.013, 7.061], [7.004, 6.656, 6.266], [9.576, 7.901, 11.187], [10.258, 3.33, 24.015], [4.879, 10.514, 14.946], [5.157, 5.391, 19.884], [0.914, 6.852, 20.24], [2.062, 10.308, 18.678], [3.861, 5.079, 24.442], [2.418, 8.577, 22.92], [5.009, 6.827, 24.008], [3.385, 4.911, 19.061], [3.828, 4.965, 17.16], [5.139, 8.275, 20.109], [10.257, 6.829, 24.024], [6.258, 6.828, 22.423], [6.3, 1.577, 24.389], [0.665, 3.253, 20.228], [2.182, 5.065, 20.774], [9.109, 8.58, 24.45], [6.545, 8.756, 16.029], [9.112, 1.586, 24.45], [2.15, 1.56, 20.722], [9.11, 5.078, 24.445], [5.007, 10.324, 24.014], [0.688, 10.374, 20.297], [1.008, 10.322, 22.438], [10.311, 7.0, 18.543], [9.263, 5.143, 18.188], [10.222, 5.048, 20.118], [1.052, 5.081, 24.388], [7.584, 8.573, 20.768], [4.212, 9.063, 17.284], [10.194, 8.578, 20.423], [3.536, 10.326, 22.626], [10.046, 1.587, 20.484], [7.161, 1.539, 16.748], [3.505, 8.754, 19.102], [8.788, 3.33, 22.626], [1.052, 1.579, 24.388], [7.674, 8.579, 22.917], [7.492, 5.091, 20.9], [3.86, 8.577, 24.441], [10.259, 10.328, 24.025], [6.55, 6.787, 20.29], [8.787, 10.331, 22.639], [3.532, 6.828, 22.625], [8.9, 8.517, 18.711], [1.015, 3.328, 22.433], [10.708, 5.09, 16.805], [7.413, 3.626, 18.751], [1.006, 6.832, 22.436], [3.539, 3.326, 22.632], [6.301, 5.084, 24.389], [6.277, 3.544, 20.333], [3.861, 1.575, 24.445], [6.225, 10.111, 20.342], [2.071, 3.292, 18.731], [4.589, 3.055, 19.357], [2.563, 6.89, 18.863], [7.675, 1.58, 22.922], [2.203, 8.652, 20.777], [8.786, 6.83, 22.635], [6.3, 8.574, 24.384], [5.826, 10.475, 16.728], [7.672, 5.08, 22.916], [3.257, 1.599, 18.836], [5.007, 3.327, 24.021], [10.386, 5.99, 13.98], [6.261, 3.334, 22.438], [7.708, 6.76, 18.654], [1.051, 8.58, 24.398], [6.261, 10.323, 22.431], [2.423, 5.077, 22.916], [2.424, 1.576, 22.918], [7.071, 1.558, 20.61], [4.618, 8.349, 14.978], [0.968, 9.43, 16.527], [2.078, 5.754, 15.561], [4.797, 3.632, 14.352], [3.153, 1.752, 14.69], [4.181, 1.567, 17.038], [3.752, 5.778, 13.044], [5.611, 6.037, 14.899], [9.934, 10.313, 18.563], [7.17, 10.015, 18.581], [8.103, 4.946, 16.418], [8.463, 1.539, 18.73], [2.449, 8.131, 15.126], [9.929, 3.113, 18.268], [5.952, 3.772, 16.714], [8.022, 7.08, 15.181], [10.113, 3.02, 15.684], [0.976, 1.015, 15.57], [4.488, 10.685, 19.618]]}, "run_times": ["melt and quench of 2 cells with the learned potential PET-MAD, 64 runs (164 atoms): 2,298 to 8,428 s each on 4 vCPUs (AMD EPYC, Intel Xeon).", "r²SCAN relaxation, 128 runs (164 atoms): 363 to 3,059 s each on 16 vCPUs (AMD EPYC, Intel Xeon).", "HSE06 single point, 4 runs (164 atoms): 1,008 to 1,417 s each on 16 vCPUs (AMD EPYC, Intel Xeon)."]}